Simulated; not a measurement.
{"property": "XPS core-level shifts at a defect", "host": "rock-salt MgO", "formula": "MgO", "space_group": "Fm-3m", "defect": "Ga on a site of Mg next to Li on a site of Mg", "symbol": "Ga_Mg–Li_Mg(0)", "charge": 0, "series": ["Core-level shifts of Ga in rock-salt MgO", "Core-level shifts of Li in rock-salt MgO", "Core-level shifts of the host's atoms around a guest on a site of Mg next to Li on a site of Mg in rock-salt MgO"], "method": "Every value is calculated by DFT, and not measured, in the plane-wave PAW program VASP 6.6.1. The cell has 160 sites, on a lattice from r²SCAN in our DFT code, with one mean-value k-point, a cutoff of 410 eV, a finer grid for the density than usual and the PAW files Ga_d_GW, Li_GW, Mg_GW and O. The start is the lowest state of this charge in an earlier search of many sites, shapes and spins, in r²SCAN and HSE06. Its relaxation is in the meta-GGA r²SCAN, as a closed shell. That state's bonds, charges and core levels are used to choose at most three atoms, within 5.5 Å of the defect. On that structure, r²SCAN, the screened hybrid HSE06 and the GGA PBEsol give each one's binding energy as the difference of two total energies (ΔSCF), without and with a whole core hole. Its electron leaves the cell, the valence electrons relax, and the atoms and the other core electrons are held. The hole has no spin, and there is no spin–orbit coupling. Such an energy holds a constant of the PAW file, so only its shift is given, from a reference in the same supercell. Our own code aligns each cell with the perfect one by its far atoms' core levels, and takes out the potential of a charged defect's images, as Kumagai and Oba's point charges (Phys. Rev. B 89, 195205) in the crystal's calculated static permittivity. Bader charges are from critic2, with the smooth valence density summed in the whole density's basins, so they can differ from all-electron ones. The warm-ups start from neutral atoms' density, which in a charged cell draws a harmless warning from VASP's mixer (BRMIX).", "definitions": "A positive shift is to a higher binding energy. It's that between two peaks of one sample, with one Fermi level, in the limit of few defects. A defect that moves the Fermi level also moves all the peaks together, which isn't counted. A charged defect's own potential is counted, with no screening by free carriers or by a nearby defect of the other sign. The initial-state part is from the Kohn–Sham core level in the ground state, and the screening part is the rest, which is negative where the electrons screen the hole better than at the reference. The final state is the one that an SCF with a closed shell reached, and there are no satellites, widths or intensities. Few atoms lie beside a dilute defect, so a shift doesn't show that its peak could be seen. A small v is a vacancy.", "lab_check": "This method missed its lab check, whose mark was a mean miss of 25%. On 36 shifts of a host's atom with one or two known bonds changed, r²SCAN's mean miss was 0.63 eV, or 56% of the measured shifts' mean size (59% in HSE06 and 52% in PBEsol). Of the 34 that were measured at 0.3 eV or more, it gave 33 the right sign and 1 almost no shift, but it gave the smaller shift of Si–H in silicon the wrong sign. All are lines of O, C, Si, Ge or As, so no metal's line was checked, and none was measured at a lone defect in a bulk crystal. They are of the same bond at a surface, at an interface or in a film, where its strain, screening and charge differ. Our shift was too large in 13 of the 14 where our defect was charged (mostly O–H), and too small in 15 of the 22 where it was neutral. On 6 shifts between two forms of a guest, mostly in heavily doped or implanted samples, r²SCAN's mean miss was 2.55 eV (89%), with every sign right. Most of that miss is from two shifts in SiO₂ between forms of opposite charge, which it made about 2.5 times too large.", "known_error": "In our tests in r²SCAN, a cell about twice as large moved 35 shifts at 16 charged defects by a mean 0.02 eV (1.5% of their mean size) and at most 0.08, and 12 shifts at 6 neutral ones by a mean 0.04 eV (6%) and at most 0.15, at a deep defect in silicon. A cutoff of 600 eV with harder PAW files for the light elements moved 20 shifts by a mean 0.01 eV (0.7%). Like atoms' core levels in the perfect cells differ by up to 0.04 eV, and mostly by under 0.01, so a shift of under 0.1 eV means little. Searching 61 defects again, with three times the random moves, found a lower state at 7 of their 183 stable charges (4%).", "lines": [{"line": "Ga 2p", "atom": "Ga1", "which": "the defect's own Ga", "neighbours_in_r²SCAN": "6 O at 1.99 to 2.08 Å", "Bader_charge_in_r²SCAN_e": 1.91, "against": "the line of Ga_Mg(+1) in the same crystal", "shift_eV": {"r²SCAN": -0.44, "HSE06": -0.44, "PBEsol": -0.43}, "agreement_between_methods": "The three methods agree on the sign. They span 0.01 eV, or 2% of their mean size.", "parts_in_r²SCAN_eV": {"initial_state": -0.44, "screening": 0.0}, "alignment_and_images_included_in_r²SCAN_eV": -0.42, "reference_sites_in_r²SCAN": [{"neighbours": "6 O at 2.03 Å", "Bader_charge_e": 1.91}]}, {"line": "Li 1s", "atom": "Li2", "which": "the defect's own Li", "neighbours_in_r²SCAN": "6 O at 2.12 to 2.19 Å", "Bader_charge_in_r²SCAN_e": 0.86, "against": "the line of Li_Mg(-1) in the same crystal", "shift_eV": {"r²SCAN": 0.41, "HSE06": 0.4, "PBEsol": 0.4}, "agreement_between_methods": "The three methods agree on the sign. They span 0.01 eV, or 2% of their mean size.", "parts_in_r²SCAN_eV": {"initial_state": 0.4, "screening": 0.01}, "alignment_and_images_included_in_r²SCAN_eV": 0.39, "reference_sites_in_r²SCAN": [{"neighbours": "6 O at 2.16 Å", "Bader_charge_e": 0.86}]}, {"line": "O 1s", "atom": "O3", "which": "the O whose bonds the defect changes most, or one of several such, which is on or near a site of its own, 2.0 Å from the nearest part of the defect", "neighbours_in_r²SCAN": "1 Ga at 1.99 Å, 4 Mg at 2.06 to 2.17 Å and 1 Li at 2.19 Å", "Bader_charge_in_r²SCAN_e": -1.57, "against": "the line of O in the perfect crystal", "shift_eV": {"r²SCAN": 0.08, "HSE06": 0.1, "PBEsol": 0.08}, "agreement_between_methods": "The three methods agree that it's within 0.1 eV of zero. They span 0.02 eV.", "parts_in_r²SCAN_eV": {"initial_state": 0.3, "screening": -0.22}, "alignment_and_images_included_in_r²SCAN_eV": -0.03, "reference_sites_in_r²SCAN": [{"neighbours": "6 Mg at 2.10 Å", "Bader_charge_e": -1.67}]}], "structure_in_r²SCAN": {"shape": "One Ga lies on a 6-fold site of Mg, with 6 O at 1.99 to 2.08 Å. One Li lies on a 6-fold site of Mg, with 6 O at 2.12 to 2.19 Å. Those two atoms are 2.97 Å apart.", "largest_force_eV_per_Å": 0.02, "triplet_above_the_closed_shell_at_this_structure_and_k_point_eV": 5.92, "nearest_and_most_shifted_atoms": {"columns": "atom, x, y and z (Å from the defect's middle), Bader charge (e), and initial-state shift (eV; Ga 2p, Li 1s, Mg 2p and O 1s) from its own site in the perfect crystal, or for one of the defect's own atoms from its reference", "rows": ["Ga1 -1.050 -1.050 0.002 +1.91 -0.44", "Li2 1.050 1.050 -0.002 +0.86 +0.40", "O3 0.939 -1.140 0.000 -1.57 +0.30", "O4 -1.142 0.940 0.001 -1.57 +0.30", "O5 -1.088 -1.088 2.040 -1.59 +0.61", "O6 -1.089 -1.087 -2.037 -1.59 +0.60", "O7 -1.094 -3.125 0.001 -1.60 +0.54", "O8 -3.126 -1.093 0.002 -1.60 +0.54", "O9 3.166 1.010 0.001 -1.66 -0.42", "O10 1.009 3.166 0.002 -1.66 -0.42", "O11 1.010 1.012 -2.156 -1.66 -0.43", "O12 1.010 1.012 2.159 -1.66 -0.43", "Mg13 3.088 3.087 0.001 +1.67 -0.12", "Mg14 1.018 3.088 -2.070 +1.67 -0.14", "Mg15 3.087 1.020 -2.071 +1.67 -0.14", "Mg16 3.087 1.019 2.074 +1.67 -0.14"]}, "references": {"Ga_Mg(+1)": "One Ga lies on a 6-fold site of Mg, with 6 O at 2.03 Å.", "Li_Mg(-1)": "One Li lies on a 6-fold site of Mg, with 6 O at 2.16 Å."}, "primitive_cell_Å": ["2.1019 -2.1019 0.0000", "-2.1019 0.0000 -2.1019", "2.1019 2.1019 0.0000"], "supercell_matrix": [[1, 4, 5], [-1, -2, 3], [3, -2, -1]], "nearest_image_Å": 12.6}, "run_times": ["r²SCAN relaxation in VASP, with core levels and a triplet's single point, 3 runs (160 atoms): 316 to 473 s each on 16 vCPUs (AMD EPYC, Intel Xeon).", "r²SCAN relaxation of the perfect cell in VASP, with core levels (160 atoms): 172 s on 16 vCPUs (AMD EPYC).", "r²SCAN single point in VASP, and its Bader charges in critic2, 4 runs (160 atoms): 252 to 421 s each on 16 vCPUs (AMD EPYC, Intel Xeon).", "r²SCAN single points without a core hole and with each, in VASP, from a semilocal warm-up, 4 runs (160 atoms): 284 to 805 s each on 16 vCPUs (AMD EPYC, Intel Xeon).", "HSE06 single point without a core hole, in VASP, from a semilocal warm-up, 4 runs (160 atoms): 631 to 808 s each on 16 vCPUs (AMD EPYC, Intel Xeon).", "HSE06 single point with a core hole, in VASP, from a semilocal warm-up, 6 runs (160 atoms): 479 to 832 s each on 16 vCPUs (AMD EPYC, Intel Xeon).", "PBEsol single points without a core hole and with each, in VASP, from a semilocal warm-up, 4 runs (160 atoms): 120 to 334 s each on 16 vCPUs (AMD EPYC, Intel Xeon).", "PBEsol single point without a core hole, in VASP, from a semilocal warm-up (160 atoms): 72 s on 16 vCPUs (AMD EPYC)."]}